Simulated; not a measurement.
{"formula": "Sr2Pt4Sn3As", "space_group": "P-4m2", "property": "Bader charges", "method": {"name": "r²SCAN, with Bader's analysis of the density", "program": "our DFT code", "known_error": "In our tests on over 100 crystals, our DFT code's and VASP's mean charges of an element differed by 0.01 e in the median, and by about 0.3 e at most, in perchlorates, where our DFT code's match a calculation with all the electrons."}, "notes": ["Sites are numbered by element in the order of the structure's list, and are given only where an element's atoms differ by 0.05 e or more.", "A Bader charge is not an oxidation state: in a salt it's usually smaller, and in an alloy it also counts how the atoms share the space.", "Our own script averages the atoms' charges, and gives any maximum of the density on a bond between two like atoms of a non-metal or metalloid to those atoms.", "Electrons between the atoms, as in an electride, count as an atom's unless the density has a maximum there.", "The values leave out spin–orbit coupling."], "structure": {"cell": {"a": 4.674, "c": 10.34}, "sites": [["Sr", "2g", 0, 0.5, 0.253], ["Pt", "1a", 0, 0, 0], ["Pt", "1b", 0.5, 0.5, 0], ["Pt", "2g", 0, 0.5, 0.6173], ["Sn", "1c", 0.5, 0.5, 0.5], ["Sn", "2g", 0, 0.5, 0.8747], ["As", "1d", 0, 0, 0.5]], "relaxed_in": "r²SCAN", "starting_structure": "a calculated one from the Alexandria database"}, "values": {"mean_charges_e": {"Sr": 1.45, "Pt": -1.12, "Sn": 0.57, "As": -0.14}, "charges_of_unlike_sites_e": {"Pt1": -1.08, "Pt2": -1.07, "Pt3": -1.16}, "mean_basin_volumes_Å3": {"Sr": 19.0, "Pt": 26.3, "Sn": 20.7, "As": 20.7}}, "ground_state": {"method": "r²SCAN", "program": "our DFT code", "energy_above_hull_meV_per_atom": 82, "magnetic_order": "none"}, "run_times": {"this_property": ["Our DFT code, r²SCAN single point with Bader charges (10 atoms, 384 k-points): 37 s on 4 vCPUs (AMD EPYC)."]}}